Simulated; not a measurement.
{"formula": "CaYAuIn", "space_group": "P4mm", "property": "Bader charges", "method": {"name": "r²SCAN, with Bader's analysis of the density", "program": "our DFT code", "known_error": "In our tests on over 100 crystals, our DFT code's and VASP's mean charges of an element differed by 0.01 e in the median, and by about 0.3 e at most, in perchlorates, where our DFT code's match a calculation with all the electrons."}, "notes": ["A Bader charge is not an oxidation state: in a salt it's usually smaller, and in an alloy it also counts how the atoms share the space.", "Our own script averages the atoms' charges, and gives any maximum of the density on a bond between two like atoms of a non-metal or metalloid to those atoms.", "Electrons between the atoms, as in an electride, count as an atom's unless the density has a maximum there.", "The values leave out spin–orbit coupling."], "values": {"mean_charges_e": {"Ca": 1.35, "Y": 1.62, "Au": -1.69, "In": -1.29}, "mean_basin_volumes_Å3": {"Ca": 14.9, "Y": 16.7, "Au": 33.1, "In": 37.1}}, "structure": {"cell": {"a": 3.61, "c": 7.818}, "sites": [["Ca", "1a", 0, 0, 0], ["Y", "1a", 0, 0, 0.4556], ["Au", "1b", 0.5, 0.5, 0.2475], ["In", "1b", 0.5, 0.5, 0.7233]], "relaxed_in": "r²SCAN", "starting_structure": "a calculated one from the Alexandria database"}, "ground_state": {"method": "r²SCAN", "program": "our DFT code", "energy_above_hull_meV_per_atom": 29, "magnetic_order": "none"}, "run_times": {"this_property": ["Our DFT code, r²SCAN single point with Bader charges (4 atoms, 1,944 k-points): 35 s on 4 vCPUs (AMD EPYC)."]}}